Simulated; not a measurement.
{"material": "amorphous SiO₂/largely crystalline HfO₂ with an oxide layer of 75% Pr and 25% Ba", "family": "dipole layers between amorphous silica and largely crystalline hafnia", "design": {"dopant": "Ba", "codopant": "Pr", "share": 75}, "added_cations_1e14_per_cm2": {"Ba": 1.81, "Pr": 5.44}, "method": "Learned potentials made this structure. NEP89 quenched the two films, and PET-MAD relaxed them, and then, with every mass set to 25 u, melted the middle of the stack at 5000 K, held it at 3200 K for 4.5 ps, cooled it to 1400 K in 9 ps and then to 100 K, and relaxed it. r²SCAN in our DFT code at 500 eV (PAW, Γ point, dipole correction) then relaxed it for up to 12 steps, towards 0.12 eV/Å. Atoms tagged 0 stayed where the potentials put them, and those tagged 2 moved as one body. The undoped stacks' and crystalline oxides' values were calculated beforehand in our DFT code, with the same PAW files. A threshold shift is the vacuum step of a blank, which is the same stack with a layer of HfO₂, less this stack's. The learned potential is poor for open 4f shells, so it melted La in place of Pr, and only the DFT relaxation tells the two apart. There Pr is trivalent, with its 4f electrons held in the core, so their levels are left out of the gap.", "check_against_measurements": "This method missed its check: for six elements, differences between mean shifts were 0.32 V off, where 0.25 was allowed and predicting no change gives 0.44. That supports a large change's direction, and not its size. The other quantities are unchecked. No measured shift was compared for Ba. No measured shift was compared for Pr.", "limits": "There is no silicon channel, gate metal or fixed charge, and the layer was put at the interface by hand. The potentials have no explicit long-range electrostatics. PET-MAD's energies favour large dipoles more than r²SCAN's do, so it probably exaggerates differences between layers. The slab's free faces can set its gap. The melt's height is fixed by an assumed volume for each oxide, which the added thickness mostly repeats.", "note": "This is one small glass. Its step scatters from glass to glass by 0.6 to 1.2 V, depending on the layer, so only the mean of many is a prediction. A state's shares are as our DFT code divides it among the atoms, and another division would give other shares.", "caution": "Some of these results are doubtful; see the notes after them.", "zero_of_the_shifts": "The blank only adds HfO₂ to HfO₂, which should shift nothing, yet its vacuum step lies 0.26 ± 0.05 V from that of the stack with no layer, for an unknown cause. So the zero of these shifts is unsure by about that much, and those from the blank were mostly more negative than the measured ones.", "threshold_shift_of_all_cells_V": {"mean": -0.905, "standard_error": 0.081, "cells": 128, "mean_from_the_stack_with_no_layer": -0.641}, "r2SCAN": {"vacuum_step_hafnia_less_silica_eV": -0.698, "slab_gap_eV": 4.22, "highest_filled_state_shares": {"O": 0.95, "Si": 0.0, "Hf": 0.03, "Pr": 0.02, "Ba": 0.0}, "lowest_empty_state_shares": {"O": 0.59, "Si": 0.03, "Hf": 0.11, "Pr": 0.25, "Ba": 0.03}, "threshold_shift_V": -1.246, "largest_force_left_eV_per_angstrom": 0.118, "dopants": {"Ba": {"effective_coordination_number": 6.88, "oxygen_bond_angstrom": 2.782, "share_of_its_oxygens_on_Si": 0.6, "share_of_its_oxygens_on_Hf": 0.53}, "Pr": {"effective_coordination_number": 5.86, "oxygen_bond_angstrom": 2.439, "share_of_its_oxygens_on_Si": 0.39, "share_of_its_oxygens_on_Hf": 0.57}}, "Si_O_Si_bridges": 44, "oxygens_on_one_Si": 8, "O_O_bonds": 0}, "structure_from_the_learned_potentials": {"cell_angstrom": [10.5, 10.5, 30.0], "elements": "O O O O O Si Si O Si Si Si Si O O O O O O Si O O O Si O Si Si O Si Si O O O O O O Si O O O O Si O O O O Si Si Si O O O Si Si Si O O O O O O O Si O O O Si O O Si Si O O Hf Hf O Hf Hf O Hf O O O O O Hf O O O O Hf O O Hf Hf Hf Hf Hf O Hf O O Hf Hf O O O O O O O O Hf O O Hf O Hf O O O O O Hf O O Hf O O O O O Hf O O O O Hf O Hf O O O Hf O Pr Ba O O O O Pr O O O Pr Ba Pr O O Pr O O Pr", "tags": "1110001010101101001111000100110001011100111010110101001111011100011100002121211222111211111221211111222121112222222222212111111221222111211212221111111111111111111", "positions_angstrom": [[7.403, 0.658, 10.034], [1.79, 6.029, 11.022], [1.037, 8.569, 9.753], [3.056, 2.138, 5.499], [9.836, 2.84, 7.791], [6.588, 8.017, 8.748], [9.158, 5.901, 12.571], [6.633, 6.939, 7.544], [2.634, 8.259, 9.466], [5.746, 5.693, 7.056], [8.672, 2.814, 12.901], [9.728, 3.36, 6.237], [9.406, 9.643, 10.718], [4.615, 5.92, 14.912], [7.892, 8.933, 8.593], [2.048, 2.375, 12.396], [4.562, 0.267, 6.666], [6.863, 2.815, 7.731], [6.448, 7.407, 11.837], [9.897, 2.042, 12.233], [7.356, 2.42, 12.054], [6.467, 7.387, 10.228], [1.737, 2.535, 6.332], [1.404, 1.349, 7.408], [3.181, 6.99, 6.911], [0.539, 5.238, 10.335], [0.522, 5.616, 8.74], [4.098, 9.515, 7.532], [0.491, 9.426, 11.049], [4.664, 9.813, 14.103], [2.936, 9.624, 8.684], [5.341, 8.984, 8.422], [10.031, 4.957, 6.362], [1.113, 0.222, 11.796], [1.696, 6.51, 6.51], [0.776, 2.113, 11.362], [3.197, 8.148, 11.001], [3.641, 4.456, 12.912], [3.284, 7.019, 8.546], [5.412, 4.876, 8.417], [5.872, 10.245, 13.163], [0.636, 1.489, 9.854], [8.63, 4.418, 12.904], [1.871, 3.975, 7.101], [6.493, 8.912, 12.425], [6.883, 3.196, 6.137], [2.563, 3.402, 13.58], [4.126, 5.915, 13.391], [3.531, 8.483, 6.41], [1.412, 4.132, 14.428], [0.426, 2.668, 5.376], [2.108, 7.318, 11.917], [5.512, 3.273, 8.531], [0.095, 1.511, 8.364], [9.748, 5.922, 11.059], [7.804, 6.82, 12.49], [0.653, 3.714, 10.76], [9.945, 6.461, 13.836], [6.562, 4.777, 6.007], [5.47, 0.728, 11.905], [0.831, 8.305, 12.264], [8.538, 10.172, 9.406], [9.449, 0.382, 8.266], [4.343, 6.039, 6.331], [8.344, 2.953, 5.529], [6.472, 1.618, 10.969], [5.641, 2.664, 10.035], [5.221, 6.52, 12.372], [0.892, 5.282, 7.202], [4.426, 1.811, 6.289], [4.299, 2.592, 7.712], [5.72, 2.302, 5.441], [7.387, 1.827, 24.194], [0.61, 2.693, 20.379], [2.134, 0.684, 24.613], [2.074, 5.472, 18.96], [3.886, 1.834, 24.193], [8.681, 7.388, 19.543], [0.236, 8.345, 20.436], [2.131, 5.937, 24.621], [0.383, 3.087, 22.614], [9.134, 8.377, 24.562], [8.772, 2.281, 17.272], [8.628, 10.337, 16.54], [3.924, 2.82, 20.532], [5.638, 0.684, 24.616], [2.335, 1.668, 20.434], [0.533, 1.433, 18.581], [2.099, 9.104, 20.681], [7.328, 3.056, 20.511], [9.17, 9.523, 21.044], [0.381, 5.613, 22.806], [3.882, 7.087, 24.191], [7.332, 8.759, 20.426], [9.134, 9.745, 23.084], [7.627, 1.452, 15.763], [5.437, 5.538, 19.329], [7.357, 4.574, 19.074], [9.29, 5.452, 19.292], [9.115, 4.317, 21.005], [9.132, 5.935, 24.624], [0.383, 1.83, 24.194], [5.635, 9.748, 23.088], [5.568, 9.626, 20.994], [5.634, 5.94, 24.62], [0.508, 6.414, 20.051], [3.628, 6.469, 19.902], [2.1, 4.192, 20.883], [7.386, 0.362, 22.796], [5.633, 3.126, 24.568], [9.135, 3.122, 24.576], [2.133, 9.751, 23.084], [2.13, 8.378, 24.557], [0.383, 8.339, 22.604], [7.384, 7.084, 24.193], [0.383, 0.366, 22.798], [9.133, 4.494, 23.101], [7.393, 3.085, 22.615], [5.63, 8.38, 24.563], [10.303, 9.331, 18.671], [3.884, 8.339, 22.605], [0.336, 4.078, 18.887], [9.157, 0.675, 18.511], [5.38, 5.83, 17.366], [5.71, 1.984, 20.089], [8.833, 8.235, 17.401], [10.351, 8.357, 16.108], [7.388, 8.334, 22.606], [3.883, 5.612, 22.808], [5.972, 7.349, 19.93], [3.887, 0.365, 22.8], [5.634, 4.5, 23.098], [2.136, 3.125, 24.568], [2.754, 8.713, 15.652], [8.931, 1.835, 20.165], [7.634, 9.716, 18.736], [0.382, 7.086, 24.19], [3.921, 4.035, 18.879], [4.045, 8.434, 20.265], [9.132, 0.679, 24.614], [1.463, 0.868, 15.907], [7.386, 5.611, 22.807], [2.131, 4.498, 23.097], [3.886, 3.087, 22.611], [0.525, 2.852, 16.549], [8.98, 8.97, 14.032], [5.597, 4.357, 21.031], [8.753, 2.505, 14.502], [1.889, 7.146, 17.866], [3.413, 2.412, 14.56], [1.259, 6.603, 15.642], [4.072, 9.065, 18.388], [9.361, 6.098, 17.334], [6.181, 2.696, 16.146], [1.855, 9.679, 17.56], [7.58, 5.192, 15.792], [4.244, 3.874, 16.406], [7.33, 7.82, 16.145], [7.054, 0.328, 14.103], [4.911, 8.033, 16.391], [2.79, 6.906, 13.319], [2.079, 4.644, 17.031], [2.534, 0.175, 14.049]]}, "structure_after_r2SCAN": {"cell_angstrom": [10.5, 10.5, 30.0], "elements": "O O O O O Si Si O Si Si Si Si O O O O O O Si O O O Si O Si Si O Si Si O O O O O O Si O O O O Si O O O O Si Si Si O O O Si Si Si O O O O O O O Si O O O Si O O Si Si O O Hf Hf O Hf Hf O Hf O O O O O Hf O O O O Hf O O Hf Hf Hf Hf Hf O Hf O O Hf Hf O O O O O O O O Hf O O Hf O Hf O O O O O Hf O O Hf O O O O O Hf O O O O Hf O Hf O O O Hf O Pr Ba O O O O Pr O O O Pr Ba Pr O O Pr O O Pr", "tags": "1110001010101101001111000100110001011100111010110101001111011100011100002121211222111211111221211111222121112222222222212111111221222111211212221111111111111111111", "positions_angstrom": [[7.377, 0.645, 10.011], [1.783, 5.967, 10.964], [1.014, 8.538, 9.695], [3.056, 2.138, 5.499], [9.836, 2.84, 7.791], [6.588, 8.017, 8.748], [9.102, 5.864, 12.49], [6.633, 6.939, 7.544], [2.617, 8.255, 9.449], [5.746, 5.693, 7.056], [8.64, 2.777, 12.835], [9.728, 3.36, 6.237], [9.38, 9.607, 10.694], [4.55, 5.775, 14.768], [7.892, 8.933, 8.593], [2.051, 2.269, 12.268], [4.562, 0.267, 6.666], [6.863, 2.815, 7.731], [6.385, 7.326, 11.78], [9.858, 1.98, 12.177], [7.308, 2.382, 12.021], [6.455, 7.314, 10.178], [1.737, 2.535, 6.332], [1.404, 1.349, 7.408], [3.181, 6.99, 6.911], [0.508, 5.2, 10.313], [0.522, 5.616, 8.74], [4.098, 9.515, 7.532], [0.458, 9.357, 11.01], [4.65, 9.793, 14.096], [2.936, 9.624, 8.684], [5.341, 8.984, 8.422], [10.031, 4.957, 6.362], [1.068, 0.133, 11.779], [1.696, 6.51, 6.51], [0.736, 2.079, 11.317], [3.158, 8.13, 10.988], [3.579, 4.329, 12.766], [3.284, 7.019, 8.546], [5.412, 4.876, 8.417], [5.817, 10.186, 13.087], [0.666, 1.435, 9.832], [8.581, 4.378, 12.795], [1.871, 3.975, 7.101], [6.356, 8.829, 12.34], [6.883, 3.196, 6.137], [2.47, 3.322, 13.458], [4.07, 5.776, 13.25], [3.531, 8.483, 6.41], [1.258, 4.071, 14.184], [0.426, 2.668, 5.376], [2.074, 7.25, 11.862], [5.512, 3.273, 8.531], [0.095, 1.511, 8.364], [9.71, 5.908, 10.989], [7.746, 6.776, 12.442], [0.591, 3.671, 10.714], [9.893, 6.421, 13.742], [6.562, 4.777, 6.007], [5.395, 0.679, 11.838], [0.788, 8.212, 12.196], [8.524, 10.174, 9.397], [9.449, 0.382, 8.266], [4.343, 6.039, 6.331], [8.344, 2.953, 5.529], [6.42, 1.581, 10.947], [5.615, 2.651, 10.022], [5.175, 6.376, 12.245], [0.892, 5.282, 7.202], [4.426, 1.811, 6.289], [4.299, 2.592, 7.712], [5.72, 2.302, 5.441], [7.152, 1.695, 23.928], [0.397, 2.577, 20.132], [1.899, 0.551, 24.347], [1.859, 5.356, 18.725], [3.651, 1.701, 23.928], [8.448, 7.251, 19.314], [0.015, 8.2, 20.197], [1.896, 5.805, 24.355], [0.149, 2.954, 22.349], [8.899, 8.244, 24.297], [8.593, 2.202, 17.136], [8.486, 10.256, 16.351], [3.723, 2.688, 20.28], [5.404, 0.551, 24.351], [2.127, 1.557, 20.205], [0.365, 1.286, 18.333], [1.868, 8.97, 20.412], [7.119, 2.934, 20.25], [8.949, 9.405, 20.781], [0.147, 5.48, 22.541], [3.647, 6.955, 23.925], [7.104, 8.649, 20.176], [8.9, 9.612, 22.819], [7.496, 1.402, 15.624], [5.23, 5.441, 19.115], [7.132, 4.451, 18.824], [9.064, 5.324, 19.021], [8.887, 4.205, 20.744], [8.897, 5.803, 24.358], [0.148, 1.698, 23.928], [5.4, 9.616, 22.822], [5.332, 9.507, 20.73], [5.399, 5.807, 24.355], [0.278, 6.275, 19.793], [3.416, 6.347, 19.675], [1.881, 4.072, 20.619], [7.152, 0.23, 22.53], [5.398, 2.993, 24.302], [8.9, 2.989, 24.311], [1.898, 9.618, 22.819], [1.896, 8.246, 24.291], [0.148, 8.206, 22.338], [7.15, 6.952, 23.927], [0.148, 0.233, 22.533], [8.899, 4.362, 22.836], [7.158, 2.952, 22.349], [5.395, 8.247, 24.297], [10.099, 9.193, 18.46], [3.65, 8.207, 22.339], [0.114, 3.943, 18.623], [8.994, 0.548, 18.315], [5.199, 5.78, 17.17], [5.504, 1.85, 19.849], [8.637, 8.114, 17.192], [10.209, 8.266, 15.969], [7.154, 8.202, 22.341], [3.648, 5.479, 22.542], [5.744, 7.254, 19.67], [3.652, 0.233, 22.535], [5.399, 4.367, 22.833], [1.901, 2.992, 24.303], [2.558, 8.581, 15.358], [8.75, 1.719, 19.958], [7.432, 9.593, 18.488], [0.147, 6.954, 23.925], [3.733, 3.916, 18.629], [3.813, 8.321, 19.996], [8.898, 0.546, 24.349], [1.212, 0.737, 15.643], [7.151, 5.479, 22.541], [1.896, 4.365, 22.832], [3.651, 2.955, 22.346], [0.327, 2.739, 16.323], [8.981, 8.99, 13.909], [5.38, 4.22, 20.778], [8.701, 2.493, 14.437], [1.709, 7.041, 17.668], [3.257, 2.359, 14.505], [1.14, 6.495, 15.446], [3.827, 8.978, 18.125], [9.148, 5.982, 17.077], [6.026, 2.614, 15.941], [1.595, 9.532, 17.293], [7.364, 5.158, 15.508], [4.1, 3.825, 16.253], [7.144, 7.765, 15.908], [7.062, 0.291, 13.911], [4.729, 7.953, 16.193], [2.752, 6.783, 13.238], [1.874, 4.531, 16.794], [2.471, 0.096, 13.91]]}, "notes_on_the_results": {"known_limit": "Where our DFT code holds a lanthanide's 4f shell in the core, it uses pslibrary's PAW files with an added f projector. That projector was set by agreement with VASP, so a repeat in VASP isn't wholly independent. "}, "run_times": ["melt and quench of 2 cells with the learned potential PET-MAD, 64 runs (163 atoms): 4,009 to 5,451 s each on 4 vCPUs (AMD EPYC).", "r²SCAN relaxation in our DFT code, 128 runs (163 atoms): 138 to 1,197 s each on 16 vCPUs (AMD EPYC, Intel Xeon).", "HSE06 single point in our DFT code, 4 runs (163 atoms): 580 to 788 s each on 16 vCPUs (AMD EPYC)."]}